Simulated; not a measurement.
{"formula": "Ba2ZnO3", "space_group": "C2/c", "property": "point defect", "of": {"defect": "interstitial H"}, "method": {"name": "r²SCAN supercell at one k-point, searched from several starting structures in PBEsol, relaxed in VASP, given its energies by single points in our DFT code, corrected for its size, and set against HSE06's band edges", "program": "VASP 6.6.1 for the supercells' structures, with our DFT code for their energies, our DFT code for the band edges and the permittivity, and pydefect 0.10.1 for the correction", "known_error": "Hydrogen's levels were 0.07 eV from measured ones on average in eight semiconductors, though in wide gaps it came out deep where a shallow state is also seen; formation energies were 0.5 eV off for Schottky and Frenkel pairs, nearly all in halides, and a like calculation of neutral oxygen vacancies was 0.8 eV off. All those tests but the oxygen vacancies' had VASP's energies for the supercells, and not our DFT code's. The cells weren't relaxed again in our DFT code, which would usually change the energies only slightly."}, "notes": ["Charges from +1 to −1 were calculated, in a supercell of 72 atoms whose images lie 10.5 Å apart. There, at one mean-value k-point, away from Γ, VASP relaxed eleven defect structures with PBEsol, and then, with r²SCAN, the best at each charge that the defect held. A relaxation stops, often at its first step in the second functional, once it is predicted to gain under 4 meV more in the first or 8 meV in the second, and that gain is counted. One that runs out of steps may have up to 50 meV left. The size correction (after Kumagai and Oba) uses a static permittivity of 17 to 22 by axis.", "Only its likeliest places were calculated, so a lower one may have been missed. Only the nearest neighbours are listed, so longer bonds may be left out. HSE06 often makes so wide a gap too narrow, by a few tenths of an eV or, in the widest, by over 2 eV, so levels may lie further from one edge or both than is given, and one just inside the true gap may be missed. The edges' error also passes into the formation energies of charged states, and of those with a shallow or localised carrier.", "The remaining notes are on the crystal's structure and ground state.", "The gap in r²SCAN is typically 20 to 30% too narrow, by our tests."], "structure": {"cell": {"a": 5.849, "b": 11.374, "c": 12.585, "beta": 93.29}, "sites": [["Ba", "8f", 0.2336, 0.2051, 0.3474], ["Ba", "8f", 0.2409, 0.1037, 0.925], ["Zn", "8f", 0.2294, 0.4983, 0.8362], ["O", "4e", 0, 0.003, 0.25], ["O", "4e", 0, 0.4063, 0.25], ["O", "8f", 0.1818, 0.3297, 0.8669], ["O", "8f", 0.2271, 0.0985, 0.5352]], "relaxed_in": "r²SCAN", "starting_structure": "a measured one from the Crystallography Open Database"}, "values": {"host_band_gap_eV": 4.41, "stable_charges": [1, -1], "transition_levels": [{"charges": "+1/-1", "above_valence_band_eV": 2.91, "below_conduction_band_eV": 1.5}], "formation_energy_with_fermi_level_at_valence_band_top_eV": {"+1": -1.34, "-1": 4.47}, "formation_energy_with_fermi_level_in_mid_gap_eV": 0.86, "growth_for_these_energies": {"favours_the_defect": "most", "chemical_potentials_from_elements_at_0_K_eV": {"H": -0.71}, "in_equilibrium_with": ["H₂ gas at 1000 K and 1 bar"]}}, "ground_state": {"method": "r²SCAN", "program": "our DFT code", "energy_above_hull_meV_per_atom": 0, "magnetic_order": "none"}, "notes_on_the_results": {"notes": ["Aligned by the mean electrostatic potential, HSE06's valence-band top lies 0.81 eV below r²SCAN's, and its conduction-band bottom 0.21 eV above r²SCAN's, whose gap is 3.39 eV with the supercell's settings. Unless it is said below, a deep level stays put while those edges move, so its depth changes by that edge's shift.", "The formation energies and levels are from single points in our DFT code with r²SCAN, at the same k-point, on the structures that VASP relaxed: the perfect cell's and the defect's at charges of +1, 0 and −1, and also as the trapped electron distorts it. The elements' energies are our DFT code's too, as the chemical potentials are. The structures, the spins, the orbitals that decide which states count and the relaxation that follows a capture are VASP's. So are r²SCAN's own gap and band edges above.", "The level (+1/−1) takes more than one electron at once (negative U), and there the charge 0 lies 0.25 eV higher with its electron self-trapped (and its self-interaction taken out).", "At a charge of +1, it has 1 O at 0.97 Å. At a charge of −1, it has 3 O at 2.44 to 2.72 Å, 4 Ba at 2.47 to 2.56 Å and 2 Zn at 2.72 Å.", "The following capture's numbers are only for information, and aren't settled, since one of its two states is never stable. At a charge of 0 the defect can capture a hole from the valence-band top, which frees 3.15 eV. The atoms then move, by 6.4 amu^½ Å in mass-weighted distance, and give 1.55 eV to phonons, so the emission peaks at 1.60 eV. Of that relaxation, 0.32 eV is the correction for the cell's size, mostly for the ions' polarisation beyond it. The motion and its forces are only those within the cell. By the forces that set off that motion, the phonons' mean energy is 89 meV, and so the Huang–Rhys factor is 17. That makes the band 0.87 eV wide at half its height in the cold, and 0.90 eV at 300 K. The two states' parabolas cross 0.42 eV up, which is the classical barrier to capture without light. Any error in HSE06's gap passes into these energies. This capture is at the level (+1/0), 3.15 eV above the valence-band top and 1.26 eV below the conduction-band bottom. That isn't among the levels above, since the state at a charge of 0 misses being stable by 0.25 eV where it comes nearest. In that state the electron traps itself. 28% of its orbital is on one Zn, with 39% in all on three O nearby. The Zn's 4 bonds to O, of 1.90 to 2.22 Å, lengthen by between 0.02 and 0.58 Å. Farther out, one H at 2.05 Å moves most, by 1.08 Å.", "With the Fermi level at the valence-band top, the formation energy is 1.81 eV at a charge of 0. By these runs that charge is never stable.", "H₂ is taken as no richer than at 1000 K and 1 bar, and all else is at 0 K. Steam and hydrogen's other gaseous compounds are counted only as solids at 0 K, so in a crystal that hydrogen reduces easily the true formation energy is higher. With the Fermi level less than 1.34 eV above the valence-band top its energy is below zero, so it would form until it had pushed the Fermi level back."]}, "run_times": {"this_property": ["Our DFT code, r²SCAN single point, 6 runs: from 13 s (24 atoms, 24 k-points) to 95 s (73 atoms, 1 k-point, spin-polarised) on 4 vCPUs, summing to 5.5 min.", "Our DFT code, HSE06 single point with band energies (24 atoms, 20 k-points, bands at 1 k-point): 2.6 min on 16 vCPUs (AMD EPYC).", "Our DFT code, r²SCAN single point with band energies (24 atoms, 50 k-points, bands at 4 k-points): 10 s on 16 vCPUs (AMD EPYC).", "Our DFT code, r²SCAN single point with band energies (24 atoms, 50 k-points, bands at 13 k-points): 74 s on 4 vCPUs (Intel Xeon).", "Our DFT code, r²SCAN DFPT Γ-point phonons, permittivity and Born charges with their ground state (24 atoms, 24 k-points, further k-points of its own for the field's response): 72 s on 16 vCPUs (AMD EPYC).", "pydefect, finite-size charge corrections, 16 runs: 2 to 3 s each on 4 vCPUs (AMD EPYC), summing to 35 s.", "Its runs, timed or not, include those on the perfect crystal, and any on an element, but not those behind its hull of competing phases."]}}